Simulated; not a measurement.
{"formula": "MnNi6Pt12", "space_group": "R-3", "property": "Bader charges", "method": {"name": "r²SCAN, with Bader's analysis of the density", "program": "our DFT code", "known_error": "In our tests on over 100 crystals, our DFT code's and VASP's mean charges of an element differed by 0.01 e in the median, and by about 0.3 e at most, in perchlorates, where our DFT code's match a calculation with all the electrons."}, "notes": ["Sites are numbered by element in the order of the structure's list, and are given only where an element's atoms differ by 0.05 e or more.", "A Bader charge is not an oxidation state: in a salt it's usually smaller, and in an alloy it also counts how the atoms share the space.", "Our own script averages the atoms' charges, and gives any maximum of the density on a bond between two like atoms of a non-metal or metalloid to those atoms.", "Electrons between the atoms, as in an electride, count as an atom's unless the density has a maximum there.", "The values leave out spin–orbit coupling.", "The remaining notes are on the crystal's structure and ground state.", "r²SCAN can give a metal moments that are too large, or that the real one lacks, and can choose the wrong order."], "structure": {"cell": {"a": 11.775, "c": 6.631}, "sites": [["Mn", "3a", 0, 0, 0], ["Ni", "18f", 0.0354, 0.2842, 0.3262], ["Pt", "18f", 0.012, 0.1402, 0.665], ["Pt", "18f", 0.0656, 0.5583, 0.6727]], "relaxed_in": "r²SCAN", "starting_structure": "a calculated one from the Alexandria database"}, "values": {"mean_charges_e": {"Mn": 1.1, "Ni": 0.45, "Pt": -0.32}, "charges_of_unlike_sites_e": {"Pt1": -0.28, "Pt2": -0.35}, "mean_basin_volumes_Å3": {"Mn": 9.3, "Ni": 10.2, "Pt": 16.2}}, "ground_state": {"method": "r²SCAN", "program": "our DFT code", "energy_above_hull_meV_per_atom": 50, "magnetic_order": "ferromagnetic"}, "run_times": {"this_property": ["Our DFT code, r²SCAN single point with Bader charges (19 atoms, 392 k-points, spin-polarised): 2.5 min on 16 vCPUs (Intel Xeon)."]}}